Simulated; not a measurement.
{"formula": "ZnRhF5", "space_group": "C2/c", "property": "point defect", "of": {"defect": "Zn vacancy"}, "method": {"name": "HSE06 supercell at one k-point, with the atoms held where r²SCAN left them after a search in PBEsol, and corrected for its size", "program": "VASP 6.6.1, with our DFT code for the band gap and the permittivities, and pydefect 0.10.1 for the correction"}, "notes": ["Charges from +2 to −2 were calculated, in a supercell of 70 atoms whose images lie 9.7 Å apart. There, at one mean-value k-point, away from Γ, VASP relaxed 27 defect structures with PBEsol, and then, with r²SCAN, the best at each charge that the defect held. A relaxation stops, often at its first step in the second functional, once it is predicted to gain under 4 meV more in the first or 8 meV in the second, and that gain is counted. One that runs out of steps may have up to 50 meV left. The size correction (after Kumagai and Oba) uses a static permittivity of 5.1 to 12.5 by axis.", "The remaining notes are on the crystal's structure and ground state.", "In our tests on compounds of Rh, Ir, Pd, Pt or Au with oxygen or a halogen, the gap in r²SCAN was typically 30 to 50% narrower than HSE06's, which may itself be too wide."], "caution": "Some of these results are doubtful; see the notes after them.", "structure": {"cell": {"a": 8.333, "b": 6.293, "c": 7.351, "beta": 114.21}, "sites": [["Zn", "4e", 0, 0.4811, 0.25], ["Rh", "4a", 0, 0, 0], ["F", "4e", 0, 0.1179, 0.25], ["F", "8f", -0.035, 0.3059, 0.5337], ["F", "8f", 0.2482, 0.5662, 0.8546]], "relaxed_in": "r²SCAN", "starting_structure": "a calculated one from the Alexandria database"}, "values": {"stable_charges": null, "transition_levels": null}, "ground_state": {"method": "r²SCAN", "program": "our DFT code", "energy_above_hull_meV_per_atom": 71, "magnetic_order": "none"}, "notes_on_the_results": {"notes": ["VASP then ran HSE06 on three of the defect's structures and on the perfect cell, with the atoms held. Those are the states that were stable in r²SCAN or might become so, and the hybrid hasn't tested any other charge. The valence-band top is the perfect cell's highest level, moved by r²SCAN's step from its k-point to the true top, and the gap of 3.2 eV is HSE06's by our DFT code.", "Its levels in HSE06 aren't settled, since not every run finished soundly.", "Counting from the valence-band top, the study from r²SCAN's energies, in the same gap, has (0/−1) at 1.43 eV; (−1/−2) at 1.97 eV. Not all of that study's levels are settled.", "These further numbers aren't settled. HSE06 has only a state at a charge of −2, and so no level.", "The remaining notes are on the crystal's structure and ground state.", "The crystal's relaxation moved far from the starting structure."], "on_the_method": {"known_error": "This sort of defect wasn't checked systematically, but donors' levels deeper than 0.1 eV were 0.3 eV from measured ones on average, and anion vacancies' 0.5 eV."}}, "run_times": {"this_property": ["Our DFT code, r²SCAN single point (14 atoms, 63 k-points): 5 s on 4 vCPUs (AMD EPYC).", "Our DFT code, HSE06 single point with band energies (14 atoms, 98 k-points, bands at 2 k-points): 72 s on 16 vCPUs (Intel Xeon).", "Our DFT code, r²SCAN single point with band energies (14 atoms, 128 k-points, bands at 4 k-points): 7 s on 4 vCPUs (AMD EPYC).", "Our DFT code, r²SCAN DFPT Γ-point phonons, permittivity and Born charges with their ground state (14 atoms, 147 k-points, further k-points of its own for the field's response): 86 s on 16 vCPUs (Intel Xeon).", "pydefect, finite-size charge corrections, 28 runs: 2 to 4 s each on 4 vCPUs, summing to 74 s.", "Its runs, timed or not, include those on the perfect crystal, and the semilocal search for the defect's structures."]}}